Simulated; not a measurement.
{"title": "Infrared bands before and after a step. Dissociative adsorption, on bare MgO(100): SiMe₃(NMe₂) dissociates at its bond to NMe₂", "sort": "dissociative adsorption", "process": "Steps of this sort occur in an inhibitor's adsorption for area-selective deposition. These molecules and this surface are one of many combinations that were calculated for comparison, and need not be a working process.", "equation": "SiMe₃(NMe₂) → SiMe₃* + NMe₂*", "notation": "A star marks what is bound to the surface. Me is methyl and NMe₂ is dimethylamido.", "surface": "bare MgO(100)", "molecules": ["SiMe₃(NMe₂), (dimethylamino)trimethylsilane (DMATMS)"], "series": [{"series": "on several surfaces: SiMe₃(NMe₂) dissociates at its bond to NMe₂", "what_changes": "the surface", "here": "bare MgO(100)"}], "method": {"structures": "The slab was cut from the bulk crystal, with 3 planes, of which the lowest is held. Its back is bare and relaxed. The cell has r²SCAN+rVV10's own lattice constants. A learned potential (or in a few steps a rule) proposed the step's product, and r²SCAN+rVV10 in our DFT code relaxed it and the surface before the step. Lower forms may exist. The periodic cell is 11.87 by 11.87 Å at 90°, with about 10 Å of vacuum along z. For this record each method relaxed all but the 32 held atoms again, in that same cell, by our quasi-Newton optimiser on VASP's forces, to 0.015 eV/Å unless a doubt says otherwise.", "dft": "Plane-wave PAW DFT in VASP 6.6.1, with a cutoff of 520 eV, the Γ point alone, Gaussian smearing of 0.01 eV, a dipole correction, and no spin unless a note says so. A value is r²SCAN+rVV10's unless it names another method.", "vibrations": "Each method's force constants are from central differences of its forces, at ±0.03 Å, or ±0.015 Å for an H on C, N, O, F or another H. Only the atoms whose positions are listed move: the added and the reacting groups, some other groups whose bond to H the step stretches, shortens or turns, and some of the atoms that hold them. The others are held in place, and atoms that a translation of the slab relates share their constants.", "bands": "A band gathers nearby modes with one assignment, and gives their summed intensity and their mean wavenumber, weighted by the intensities of r²SCAN+rVV10's modes. Another method's modes, and those with every moving H replaced by D, are matched by overlap, and left out where that is poor. Modes under 300 cm⁻¹ aren't given, nor the slab's own, nor most that are dark because like groups move out of phase. A band's coupling is the kinetic energy that the held neighbours would have as free masses, as a share of its own. It's stated from 4%, where the band is less sure, and the band is left out from 8%, or from 30% for a ligand's own motion. Some that are given still lie among the slab's own phonons, and would mix with them.", "assignments": "Our code makes the assignments, by each bond's share of the potential energy and the bends' kinetic energies. Shares are rough for bends, and for bonds in a ring or a bridge, so a name with a share under half is unsure too. “On” lists a group's bonded neighbours, and a dash says nothing of a bond's order. Symmetric and antisymmetric compare a bridge's bonds to like atoms, and otherwise the like bonds of the atom that is named first. A skeletal bend changes the directions of the named atom's bonds to heavy atoms. Its share is scaled down above 1100 cm⁻¹, where such motion is mostly recoil. A force constant is the Cartesian one between the bond's two atoms, along the bond, and not a valence one.", "intensities": "An intensity is the usual double-harmonic one, per mole of cells, for only the named directions of the field. The normal one is from the slope of the whole cell's dipole, so it includes the slab's screening, and is that for a field in the vacuum. No in-plane one is given for a structure with spin, a gap under 0.5 eV or Born charges that failed our checks, where a band that looks weak may be strong for a field along the surface.", "anharmonicity": "“With anharmonicity” is an estimate for stretches of H, which takes each bond as a Morse oscillator whose exponent is from DFT's forces at ±0.06 Å, with one exponent for all of a carbon's H. It's rough for hydrogen-bonded groups."}, "known_errors": ["Against 27 measured bands of groups on oxides and nitrides, mostly as powders or films, r²SCAN+rVV10's wavenumbers (with anharmonicity for stretches of H, and otherwise harmonic) are a median 1.5% off, or 27 cm⁻¹, with 11 too high. 25 are within 6%, and the worst is 9% off. Of 24 differences of 20 cm⁻¹ or more between like bands, 19 have the right sign, and their median error is 60%. 2 more measured bands couldn't be matched with a calculated one. 1 hadn't finished, and couldn't turn the verdict. That missed our marks, which were a median of 2.5%, nine in ten within 6%, four signs in five, and differences to 50%.", "Intensities weren't checked on surfaces. In 21 measured bands of 8 small gases, r²SCAN+rVV10's are a median 18% off, and lie between 0.7 and 1.6 times the measured ones, which are themselves unsure by 10 to 20%.", "On 10 structures, letting one more shell of atoms move moved the bands above 1200 cm⁻¹ by a median of under 0.1% (at most 0.9%), and moved or split the lower ones by a median 0.7% (at most 7.4%). The former's intensities of over 10 km/mol changed by a median of under 1% (at most 87%).", "On 10 structures, a cutoff of 800 eV with finer grids (or on a metal a finer k-mesh and semicore shells) moved the bands above 1200 cm⁻¹ by a median 0.4% (at most 0.9%), and moved or split the lower ones by a median 0.2% (at most 2.1%). The former's intensities of over 10 km/mol changed by a median 3% (at most 25%).", "Wavenumbers are unscaled, and are for this one structure at rest, with its periodic images moving in phase. Overtones, Fermi resonances, line widths, temperature, other conformers and sites, and coupling to groups that are held are all left out."], "after_the_step": {"moving_atoms": "Mg₄SiC₅H₁₅NO", "modes_given": "48 of 81", "bands": [{"assignment": "antisymmetric C–H stretch of CH₃ on Si", "at": "C98 C106", "modes": 4, "harmonic_per_cm": {"r²SCAN+rVV10": 3097, "rev-vdW-DF2": 3011, "HSE06-D3(BJ)": 3132}, "range_per_cm": [3087, 3098], "with_anharmonicity_per_cm": 2968, "harmonic_with_D_per_cm": 2288, "normal_intensity_km_per_mol": {"r²SCAN+rVV10": 3.6, "rev-vdW-DF2": 6.3, "HSE06-D3(BJ)": 2.6}, "bond_Å": {"r²SCAN+rVV10": 1.094, "rev-vdW-DF2": 1.103, "HSE06-D3(BJ)": 1.093}, "force_constant_eV_per_Å2": 30.0}, {"assignment": "antisymmetric C–H stretch of CH₃ on Mg and Si", "at": "C102", "share_percent": 78, "mixed_with": "antisymmetric C–H stretch of CH₃ on Si (22%)", "modes": 2, "harmonic_per_cm": {"r²SCAN+rVV10": 3070, "rev-vdW-DF2": 2980, "HSE06-D3(BJ)": 3107}, "range_per_cm": [3065, 3097], "with_anharmonicity_per_cm": 2942, "harmonic_with_D_per_cm": 2266, "normal_intensity_km_per_mol": {"r²SCAN+rVV10": 5.6, "rev-vdW-DF2": 5.5, "HSE06-D3(BJ)": 3.3}, "bond_Å": {"r²SCAN+rVV10": 1.096, "rev-vdW-DF2": 1.105, "HSE06-D3(BJ)": 1.094}, "force_constant_eV_per_Å2": 29.8}, {"assignment": "C–H stretch of CH₃ on N", "at": "C110 C112", "modes": 2, "harmonic_per_cm": {"r²SCAN+rVV10": 3032, "rev-vdW-DF2": 2954, "HSE06-D3(BJ)": 3068}, "with_anharmonicity_per_cm": 2901, "harmonic_with_D_per_cm": 2234, "normal_intensity_km_per_mol": {"r²SCAN+rVV10": 5.4, "rev-vdW-DF2": 4.8, "HSE06-D3(BJ)": 5.5}, "bond_Å": {"r²SCAN+rVV10": 1.096, "rev-vdW-DF2": 1.104, "HSE06-D3(BJ)": 1.095}, "force_constant_eV_per_Å2": 28.2}, {"assignment": "symmetric C–H stretch of CH₃ on Si", "at": "C98 C106", "modes": 2, "harmonic_per_cm": {"r²SCAN+rVV10": 3003, "rev-vdW-DF2": 2927, "HSE06-D3(BJ)": 3037}, "with_anharmonicity_per_cm": 2874, "harmonic_with_D_per_cm": 2159, "normal_intensity_km_per_mol": {"r²SCAN+rVV10": 1.3, "rev-vdW-DF2": 1.3, "HSE06-D3(BJ)": 0.6}, "bond_Å": {"r²SCAN+rVV10": 1.095, "rev-vdW-DF2": 1.103, "HSE06-D3(BJ)": 1.093}, "force_constant_eV_per_Å2": 29.8}, {"assignment": "symmetric C–H stretch of CH₃ on Mg and Si", "at": "C102", "modes": 1, "harmonic_per_cm": {"r²SCAN+rVV10": 2995, "rev-vdW-DF2": 2914, "HSE06-D3(BJ)": 3031}, "with_anharmonicity_per_cm": 2867, "harmonic_with_D_per_cm": 2153, "normal_intensity_km_per_mol": {"r²SCAN+rVV10": 0.5, "rev-vdW-DF2": 0.5, "HSE06-D3(BJ)": 0.3}, "bond_Å": {"r²SCAN+rVV10": 1.096, "rev-vdW-DF2": 1.105, "HSE06-D3(BJ)": 1.095}, "force_constant_eV_per_Å2": 29.7}, {"assignment": "C–H stretch of CH₃ on N", "at": "C110 C112", "modes": 2, "harmonic_per_cm": {"r²SCAN+rVV10": 2861, "rev-vdW-DF2": 2775, "HSE06-D3(BJ)": 2902}, "with_anharmonicity_per_cm": 2729, "harmonic_with_D_per_cm": 2087, "normal_intensity_km_per_mol": {"r²SCAN+rVV10": 160, "rev-vdW-DF2": 160, "HSE06-D3(BJ)": 140}, "bond_Å": {"r²SCAN+rVV10": 1.109, "rev-vdW-DF2": 1.119, "HSE06-D3(BJ)": 1.108}, "force_constant_eV_per_Å2": 24.9}, {"assignment": "C–H stretch of CH₃ on N", "at": "C110 C112", "modes": 2, "harmonic_per_cm": {"r²SCAN+rVV10": 2691, "rev-vdW-DF2": 2629, "HSE06-D3(BJ)": 2759}, "range_per_cm": [2678, 2692], "with_anharmonicity_per_cm": 2560, "harmonic_with_D_per_cm": 1961, "normal_intensity_km_per_mol": {"r²SCAN+rVV10": 60, "rev-vdW-DF2": 57, "HSE06-D3(BJ)": 50}, "bond_Å": {"r²SCAN+rVV10": 1.126, "rev-vdW-DF2": 1.133, "HSE06-D3(BJ)": 1.121}, "force_constant_eV_per_Å2": 20.9}, {"assignment": "antisymmetric deformation of CH₃ on N", "at": "C110 C112", "share_percent": 71, "mixed_with": "antisymmetric deformation of CH₃ on Si (23%)", "modes": 4, "harmonic_per_cm": {"r²SCAN+rVV10": 1493, "rev-vdW-DF2": 1446, "HSE06-D3(BJ)": 1502}, "range_per_cm": [1461, 1503], "harmonic_with_D_per_cm": 1077, "normal_intensity_km_per_mol": {"r²SCAN+rVV10": 3.5, "rev-vdW-DF2": 3.3, "HSE06-D3(BJ)": 4.2}}, {"assignment": "antisymmetric deformation of CH₃ on Mg and Si", "at": "C102", "share_percent": 61, "mixed_with": "antisymmetric deformation of CH₃ on N (18%); antisymmetric deformation of CH₃ on Si (15%)", "modes": 3, "harmonic_per_cm": {"r²SCAN+rVV10": 1449, "rev-vdW-DF2": 1406, "HSE06-D3(BJ)": 1456}, "range_per_cm": [1446, 1457], "harmonic_with_D_per_cm": 1046, "normal_intensity_km_per_mol": {"r²SCAN+rVV10": 3.0, "rev-vdW-DF2": 2.6, "HSE06-D3(BJ)": 2.9}}, {"assignment": "antisymmetric deformation of CH₃ on Si", "at": "C98 C106", "share_percent": 72, "mixed_with": "antisymmetric deformation of CH₃ on N (17%)", "modes": 3, "harmonic_per_cm": {"r²SCAN+rVV10": 1432, "rev-vdW-DF2": 1394, "HSE06-D3(BJ)": 1437}, "range_per_cm": [1422, 1439], "harmonic_with_D_per_cm": 1033, "normal_intensity_km_per_mol": {"r²SCAN+rVV10": 3.8, "rev-vdW-DF2": 4.6, "HSE06-D3(BJ)": 3.1}}, {"assignment": "umbrella of CH₃ on N", "at": "C110 C112", "share_percent": 80, "mixed_with": "antisymmetric deformation of CH₃ on Si (18%)", "modes": 2, "harmonic_per_cm": {"r²SCAN+rVV10": 1424, "rev-vdW-DF2": 1385, "HSE06-D3(BJ)": 1431}, "range_per_cm": [1393, 1425], "normal_intensity_km_per_mol": {"r²SCAN+rVV10": 4.5, "rev-vdW-DF2": 2.9, "HSE06-D3(BJ)": 5.1}}, {"assignment": "umbrella of CH₃ on Si", "at": "C98 C106", "modes": 2, "harmonic_per_cm": {"r²SCAN+rVV10": 1271, "rev-vdW-DF2": 1242, "HSE06-D3(BJ)": 1275}, "range_per_cm": [1265, 1271], "harmonic_with_D_per_cm": 995, "normal_intensity_km_per_mol": {"r²SCAN+rVV10": 15, "rev-vdW-DF2": 12, "HSE06-D3(BJ)": 16}}, {"assignment": "umbrella of CH₃ on Mg and Si", "at": "C102", "modes": 1, "harmonic_per_cm": {"r²SCAN+rVV10": 1245, "rev-vdW-DF2": 1214, "HSE06-D3(BJ)": 1251}, "harmonic_with_D_per_cm": 976, "normal_intensity_km_per_mol": {"r²SCAN+rVV10": 2.7, "rev-vdW-DF2": 2.4, "HSE06-D3(BJ)": 3.1}}, {"assignment": "rock of CH₃ on N", "at": "C110 C112", "modes": 1, "harmonic_per_cm": {"r²SCAN+rVV10": 1226, "rev-vdW-DF2": 1188, "HSE06-D3(BJ)": 1235}, "harmonic_with_D_per_cm": 1060, "normal_intensity_km_per_mol": {"r²SCAN+rVV10": 4.9, "rev-vdW-DF2": 5.4, "HSE06-D3(BJ)": 5.6}}, {"assignment": "antisymmetric N–C stretch of CH₃ on N", "at": "C110 C112", "modes": 1, "harmonic_per_cm": {"r²SCAN+rVV10": 1153, "rev-vdW-DF2": 1133, "HSE06-D3(BJ)": 1193}, "harmonic_with_D_per_cm": 1154, "normal_intensity_km_per_mol": {"r²SCAN+rVV10": 0.0, "rev-vdW-DF2": 0.0, "HSE06-D3(BJ)": 0.0}, "bond_Å": {"r²SCAN+rVV10": 1.437, "rev-vdW-DF2": 1.441, "HSE06-D3(BJ)": 1.431}, "force_constant_eV_per_Å2": 19.8}, {"assignment": "rock of CH₃ on N", "at": "C110 C112", "modes": 1, "harmonic_per_cm": {"r²SCAN+rVV10": 1134, "rev-vdW-DF2": 1101, "HSE06-D3(BJ)": 1141}, "harmonic_with_D_per_cm": 919, "normal_intensity_km_per_mol": {"r²SCAN+rVV10": 7.9, "rev-vdW-DF2": 9.1, "HSE06-D3(BJ)": 7.1}}, {"assignment": "rock of CH₃ on N", "at": "C110 C112", "modes": 2, "harmonic_per_cm": {"r²SCAN+rVV10": 1087, "rev-vdW-DF2": 1054, "HSE06-D3(BJ)": 1091}, "range_per_cm": [1076, 1097], "harmonic_with_D_per_cm": 832, "normal_intensity_km_per_mol": {"r²SCAN+rVV10": 0.0, "rev-vdW-DF2": 0.0, "HSE06-D3(BJ)": 0.0}}, {"assignment": "symmetric N–C stretch of CH₃ on N", "at": "C110 C112", "modes": 1, "harmonic_per_cm": {"r²SCAN+rVV10": 955, "rev-vdW-DF2": 934, "HSE06-D3(BJ)": 978}, "harmonic_with_D_per_cm": 829, "normal_intensity_km_per_mol": {"r²SCAN+rVV10": 7.6, "rev-vdW-DF2": 8.6, "HSE06-D3(BJ)": 8.5}, "bond_Å": {"r²SCAN+rVV10": 1.437, "rev-vdW-DF2": 1.441, "HSE06-D3(BJ)": 1.431}, "force_constant_eV_per_Å2": 19.8}, {"assignment": "rock of CH₃ on Mg and Si", "at": "C102", "share_percent": 48, "mixed_with": "rock of CH₃ on Si (29%)", "modes": 1, "harmonic_per_cm": {"r²SCAN+rVV10": 860, "rev-vdW-DF2": 837, "HSE06-D3(BJ)": 866}, "harmonic_with_D_per_cm": 750, "normal_intensity_km_per_mol": {"r²SCAN+rVV10": 0.8, "rev-vdW-DF2": 0.0, "HSE06-D3(BJ)": 0.1}}, {"assignment": "rock of CH₃ on Si", "at": "C98 C106", "share_percent": 62, "modes": 2, "harmonic_per_cm": {"r²SCAN+rVV10": 851, "rev-vdW-DF2": 827, "HSE06-D3(BJ)": 860}, "range_per_cm": [831, 857], "normal_intensity_km_per_mol": {"r²SCAN+rVV10": 95, "rev-vdW-DF2": 78, "HSE06-D3(BJ)": 110}}, {"assignment": "rock of CH₃ on Si", "at": "C98 C106", "share_percent": 46, "mixed_with": "antisymmetric Si–C stretch of CH₃ on Si (39%)", "modes": 1, "harmonic_per_cm": {"r²SCAN+rVV10": 789, "rev-vdW-DF2": 769, "HSE06-D3(BJ)": 796}, "harmonic_with_D_per_cm": 650, "normal_intensity_km_per_mol": {"r²SCAN+rVV10": 0.0, "rev-vdW-DF2": 0.0, "HSE06-D3(BJ)": 0.0}}, {"assignment": "O–Si stretch of Si on three C and O", "at": "Si97", "share_percent": 51, "modes": 1, "harmonic_per_cm": {"r²SCAN+rVV10": 741, "rev-vdW-DF2": 708, "HSE06-D3(BJ)": 756}, "normal_intensity_km_per_mol": {"r²SCAN+rVV10": 34, "rev-vdW-DF2": 43, "HSE06-D3(BJ)": 32}, "bond_Å": {"r²SCAN+rVV10": 1.697, "rev-vdW-DF2": 1.718, "HSE06-D3(BJ)": 1.689}, "force_constant_eV_per_Å2": 17.2}, {"assignment": "rock of CH₃ on Mg and Si", "at": "C102", "share_percent": 49, "mixed_with": "rock of CH₃ on Si (30%)", "modes": 2, "harmonic_per_cm": {"r²SCAN+rVV10": 697, "rev-vdW-DF2": 682, "HSE06-D3(BJ)": 702}, "range_per_cm": [689, 723], "normal_intensity_km_per_mol": {"r²SCAN+rVV10": 0.4, "rev-vdW-DF2": 0.4, "HSE06-D3(BJ)": 0.5}}, {"assignment": "rock of CH₃ on Si", "at": "C98 C106", "share_percent": 60, "mixed_with": "antisymmetric Si–C stretch of CH₃ on Si (31%)", "modes": 1, "harmonic_per_cm": {"r²SCAN+rVV10": 692, "rev-vdW-DF2": 677, "HSE06-D3(BJ)": 699}, "normal_intensity_km_per_mol": {"r²SCAN+rVV10": 0.0, "rev-vdW-DF2": 0.0, "HSE06-D3(BJ)": 0.0}}, {"assignment": "symmetric Si–C stretch of CH₃ on Si", "at": "C98 C106", "share_percent": 49, "mixed_with": "Si–C stretch of CH₃ on Mg and Si (27%)", "modes": 1, "harmonic_per_cm": {"r²SCAN+rVV10": 639, "rev-vdW-DF2": 619, "HSE06-D3(BJ)": 643}, "normal_intensity_km_per_mol": {"r²SCAN+rVV10": 0.8, "rev-vdW-DF2": 1.1, "HSE06-D3(BJ)": 0.7}, "bond_Å": {"r²SCAN+rVV10": 1.868, "rev-vdW-DF2": 1.881, "HSE06-D3(BJ)": 1.866}, "force_constant_eV_per_Å2": 14.7}, {"assignment": "Si–C stretch of CH₃ on Mg and Si", "at": "C102", "share_percent": 56, "mixed_with": "symmetric Si–C stretch of CH₃ on Si (33%)", "modes": 1, "harmonic_per_cm": {"r²SCAN+rVV10": 607, "rev-vdW-DF2": 583, "HSE06-D3(BJ)": 615}, "harmonic_with_D_per_cm": 551, "normal_intensity_km_per_mol": {"r²SCAN+rVV10": 4.0, "rev-vdW-DF2": 5.6, "HSE06-D3(BJ)": 3.6}, "bond_Å": {"r²SCAN+rVV10": 1.908, "rev-vdW-DF2": 1.922, "HSE06-D3(BJ)": 1.907}, "force_constant_eV_per_Å2": 11.6}, {"assignment": "skeletal bend at N on two C and Mg", "at": "N111", "share_percent": 38, "mixed_with": "Mg–N stretch of N on two C and Mg (30%); rock of CH₃ on N (17%)", "modes": 1, "harmonic_per_cm": {"r²SCAN+rVV10": 494, "rev-vdW-DF2": 482, "HSE06-D3(BJ)": 489}, "harmonic_with_D_per_cm": 441, "normal_intensity_km_per_mol": {"r²SCAN+rVV10": 7.0, "rev-vdW-DF2": 7.2, "HSE06-D3(BJ)": 8.8}}, {"assignment": "Mg–N stretch of N on two C and Mg", "at": "N111", "share_percent": 31, "mixed_with": "skeletal bend at N on two C and Mg (24%); motion of the slab's own bonds (17%)", "coupling_percent": 5, "modes": 1, "harmonic_per_cm": {"r²SCAN+rVV10": 435, "rev-vdW-DF2": 424, "HSE06-D3(BJ)": 436}, "normal_intensity_km_per_mol": {"r²SCAN+rVV10": 39, "rev-vdW-DF2": 36, "HSE06-D3(BJ)": 48}, "bond_Å": {"r²SCAN+rVV10": 2.076, "rev-vdW-DF2": 2.077, "HSE06-D3(BJ)": 2.076}, "force_constant_eV_per_Å2": 5.3}], "strongest_left_out_for_their_coupling": ["Mg–O stretch of O on four Mg and Si"], "agreement": "rev-vdW-DF2's wavenumbers lie a mean 2.7% below r²SCAN+rVV10's, and it agrees on the order of 69 of 69 pairs of bands 20 to 200 cm⁻¹ apart. HSE06-D3(BJ)'s wavenumbers lie a mean 1.0% above r²SCAN+rVV10's, and it agrees on the order of 69 of 69 pairs of bands 20 to 200 cm⁻¹ apart.", "positions_Å": "Mg74 5.79 2.84 9.25; Mg75 5.84 5.99 8.98; Mg78 8.94 2.89 8.98; Mg79 8.96 6.01 8.99; O90 7.46 4.51 9.51; Si97 7.62 4.68 11.19; C98 8.44 3.17 11.93; H99 8.26 2.26 11.34; H100 9.51 3.32 12.04; H101 8.01 2.96 12.92; C102 8.94 6.00 11.58; H103 8.95 6.01 12.67; H104 8.70 7.02 11.28; H105 9.97 5.76 11.28; C106 6.11 5.51 11.92; H107 5.20 5.33 11.33; H108 6.27 6.59 12.02; H109 5.89 5.10 12.91; C110 5.84 1.29 11.77; N111 5.54 2.61 11.30; C112 4.21 2.92 11.76; H113 6.82 0.94 11.44; H114 5.09 0.53 11.40; H115 5.81 1.18 12.87; H116 3.87 3.90 11.43; H117 4.10 2.89 12.86; H118 3.45 2.17 11.39"}, "difference_spectrum": {"about": "r²SCAN+rVV10's harmonic spectrum of the moving groups alone, after the step less before, for a field along the normal, with Gaussian lines 20 cm⁻¹ wide at half height. These are its largest peaks above 1020 cm⁻¹ that come from the bands given, each as the km/mol of one line of the same height. A band that only shifts makes a loss beside a gain, though one of the two can be too low or too weak to be listed. Gases aren't included. Nor are any groups that were held, whose intensities can change by as much or more, as an adsorbate screens or turns them.", "peaks": [{"per_cm": 3097, "gain": 4.2, "mostly": "antisymmetric C–H stretch of CH₃ on Si"}, {"per_cm": 3065, "gain": 4.9, "mostly": "antisymmetric C–H stretch of CH₃ on Mg and Si"}, {"per_cm": 3032, "gain": 5.4, "mostly": "C–H stretch of CH₃ on N"}, {"per_cm": 3001, "gain": 1.6, "mostly": "symmetric C–H stretch of CH₃ on Si"}, {"per_cm": 2861, "gain": 160, "mostly": "C–H stretch of CH₃ on N"}, {"per_cm": 2692, "gain": 58, "mostly": "C–H stretch of CH₃ on N"}, {"per_cm": 1503, "gain": 2.4, "mostly": "antisymmetric deformation of CH₃ on N"}, {"per_cm": 1429, "gain": 8.0, "mostly": "umbrella of CH₃ on N"}, {"per_cm": 1271, "gain": 15, "mostly": "umbrella of CH₃ on Si"}, {"per_cm": 1228, "gain": 5.2, "mostly": "rock of CH₃ on N"}, {"per_cm": 1134, "gain": 7.9, "mostly": "rock of CH₃ on N"}]}, "notes": ["PBEsol gives no values after the step. It relaxed to another structure than r²SCAN+rVV10's, in which Si97–N111 formed.", "No bands were calculated before the step, where the reacting site has only bare atoms."], "run_times": ["r²SCAN+rVV10 relaxation in VASP, after a rough warm-up in PBEsol (118 atoms): 931 s on 32 vCPUs (AMD EPYC).", "r²SCAN+rVV10 force constants and dipole derivatives by finite differences in VASP, after a rough warm-up in PBEsol, 4 runs (118 atoms): 5,999 to 9,550 s each on 32 vCPUs (AMD EPYC, Intel Xeon).", "rev-vdW-DF2 relaxation in VASP, after a rough warm-up in PBEsol (118 atoms): 1,437 s on 16 vCPUs (AMD EPYC).", "rev-vdW-DF2 force constants and dipole derivatives by finite differences in VASP, after a rough warm-up in PBEsol, 4 runs (118 atoms): 3,037 to 11,855 s each on 16 vCPUs (AMD EPYC).", "PBEsol relaxation in VASP, after a rough warm-up in PBEsol (118 atoms): 3,098 s on 16 vCPUs (AMD EPYC).", "PBEsol force constants and dipole derivatives by finite differences in VASP, after a rough warm-up in PBEsol, 4 runs (118 atoms): 1,465 to 3,156 s each on 16 vCPUs (AMD EPYC).", "PBEsol Born charges by perturbation theory in VASP, after a rough warm-up in PBEsol (118 atoms): 3,283 s on 16 vCPUs (AMD EPYC).", "HSE06-D3(BJ) relaxation in VASP, after a rough warm-up in PBEsol (118 atoms): 7,865 s on 32 vCPUs (AMD EPYC).", "HSE06-D3(BJ) force constants and dipole derivatives by finite differences in VASP, after a rough warm-up in PBEsol, 8 runs (118 atoms): 2,708 to 12,152 s each on 32 vCPUs (AMD EPYC, Intel Xeon)."]}